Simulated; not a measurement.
{"series": "AlN with n La on cation sites, in a cell of 48 formula units, with the dopants in quasi-random arrangement 4, stress-free", "what_changes": "the number n", "about": "These values are gathered from the members' own records, and the series may have further members that aren't given here. A pair of members is compared in the methods that have both. The methods disagree on it if two put it in opposite orders, each by more than any stated margin, and it's otherwise too close to tell if one is within that margin. Signs are counted likewise. A percentage is null where the mean size is within the margin. Agreement between methods doesn't show that they're right.", "quantities": [{"quantity": "the rock salt phase's energy over the wurtzite phase's, in meV per formula unit", "methods_and_checks": ["DFT, from structures that the learned potential PET-MAD proposed. Each semilocal functional has its own relaxations, and any other method is a single point on those of r²SCAN+rVV10. Rock salt's cations are always quasi-random. The nearest checks against measurements follow, for r²SCAN+rVV10. The dopant's share past which rock salt is lower than wurtzite, against where it first appears in films: 33% off on 4 values (mark 25%). This missed our marks. It's 49% against 35 to 40% in AlScN, 37% against 58% in ZnMgO, and 19% against 30% in AlCrN."], "members": [{"member": "n = 0 (Al48N48)", "r²SCAN+rVV10": 300.9, "r²SCAN": 342.2, "PBEsol": 208.7, "LDA": 194.0, "HSE06": 290.4, "RPA@r²SCAN": 313.4}, {"member": "n = 4 (Al44La4N48)", "r²SCAN+rVV10": 451.2, "r²SCAN": 484.0, "PBEsol": 348.0, "LDA": 344.6, "HSE06": 445.9}, {"member": "n = 8 (Al40La8N48)", "note": "No value, as the rock salt phase distorted past our own limit of 0.40 Å rms."}, {"member": "n = 12 (Al36La12N48)", "note": "No value, as the wurtzite phase had 1 of its 24 columns turn over."}], "agreement": {"margin": 2.0, "all methods": {"on_each_member's_sign": {"agree": 2, "disagree": 0}, "on_each_pair's_order": {"agree": 1, "disagree": 0}}, "r²SCAN against r²SCAN+rVV10": {"on_each_member's_sign": {"agree": 2, "disagree": 0}, "on_each_pair's_order": {"agree": 1, "disagree": 0}, "mean_difference": 37.1, "mean_absolute_difference_as_percent_of_the_mean_size": 9.9, "mean_absolute_difference_in_changes_between_members_as_percent_of_their_mean_size": 5.7}, "PBEsol against r²SCAN+rVV10": {"on_each_member's_sign": {"agree": 2, "disagree": 0}, "on_each_pair's_order": {"agree": 1, "disagree": 0}, "mean_difference": -97.7, "mean_absolute_difference_as_percent_of_the_mean_size": 26.0, "mean_absolute_difference_in_changes_between_members_as_percent_of_their_mean_size": 7.3}, "LDA against r²SCAN+rVV10": {"on_each_member's_sign": {"agree": 2, "disagree": 0}, "on_each_pair's_order": {"agree": 1, "disagree": 0}, "mean_difference": -107.0, "mean_absolute_difference_as_percent_of_the_mean_size": 28.4, "mean_absolute_difference_in_changes_between_members_as_percent_of_their_mean_size": 0.2}, "HSE06 against r²SCAN+rVV10": {"on_each_member's_sign": {"agree": 2, "disagree": 0}, "on_each_pair's_order": {"agree": 1, "disagree": 0}, "mean_difference": -7.9, "mean_absolute_difference_as_percent_of_the_mean_size": 2.1, "mean_absolute_difference_in_changes_between_members_as_percent_of_their_mean_size": 3.5}}}, {"quantity": "the wurtzite phase's gap, in eV", "methods_and_checks": ["DFT, from structures that the learned potential PET-MAD proposed. Each semilocal functional has its own relaxations, and any other method is a single point on those of r²SCAN+rVV10. The gap counts a defect's level. The nearest checks against measurements follow. The HSE06 gap, against AlScN, AlBN, AlYN and ZnMgO films: 12% off on 13 values (mark 10%); the changes are 39% off; 7 of 8 go the right way. This missed our marks."], "members": [{"member": "n = 0 (Al48N48)", "r²SCAN+rVV10": 4.89, "r²SCAN": 4.9, "PBEsol": 4.11, "LDA": 4.42, "HSE06": 5.63, "G₀W₀@r²SCAN": 6.42}, {"member": "n = 4 (Al44La4N48)", "r²SCAN+rVV10": 3.36, "r²SCAN": 3.38, "PBEsol": 2.75, "LDA": 2.89, "HSE06": 4.2}, {"member": "n = 8 (Al40La8N48)", "r²SCAN+rVV10": 2.7, "r²SCAN": 2.73, "PBEsol": 2.17, "LDA": 2.24, "HSE06": 3.51}, {"member": "n = 12 (Al36La12N48)", "note": "No value, as the wurtzite phase had 1 of its 24 columns turn over."}], "agreement": {"margin": 0.03, "all methods": {"on_each_member's_sign": {"agree": 3, "disagree": 0}, "on_each_pair's_order": {"agree": 3, "disagree": 0}}, "r²SCAN against r²SCAN+rVV10": {"on_each_member's_sign": {"agree": 3, "disagree": 0}, "on_each_pair's_order": {"agree": 3, "disagree": 0}, "mean_difference": 0.02, "mean_absolute_difference_as_percent_of_the_mean_size": 0.5, "mean_absolute_difference_in_changes_between_members_as_percent_of_their_mean_size": 0.9}, "PBEsol against r²SCAN+rVV10": {"on_each_member's_sign": {"agree": 3, "disagree": 0}, "on_each_pair's_order": {"agree": 3, "disagree": 0}, "mean_difference": -0.64, "mean_absolute_difference_as_percent_of_the_mean_size": 17.5, "mean_absolute_difference_in_changes_between_members_as_percent_of_their_mean_size": 11.4}, "LDA against r²SCAN+rVV10": {"on_each_member's_sign": {"agree": 3, "disagree": 0}, "on_each_pair's_order": {"agree": 3, "disagree": 0}, "mean_difference": -0.467, "mean_absolute_difference_as_percent_of_the_mean_size": 12.8, "mean_absolute_difference_in_changes_between_members_as_percent_of_their_mean_size": 0.5}, "HSE06 against r²SCAN+rVV10": {"on_each_member's_sign": {"agree": 3, "disagree": 0}, "on_each_pair's_order": {"agree": 3, "disagree": 0}, "mean_difference": 0.797, "mean_absolute_difference_as_percent_of_the_mean_size": 21.8, "mean_absolute_difference_in_changes_between_members_as_percent_of_their_mean_size": 4.6}}}, {"quantity": "the barrier to uniform reversal by the layered hexagonal structure, in meV per formula unit", "methods_and_checks": ["DFT, from structures that the learned potential PET-MAD proposed. Each semilocal functional has its own relaxations, and any other method is a single point on those of r²SCAN+rVV10. A barrier is its top over the starting state, so it leaves out the larger climb from any lower structure on the way. Barriers have no measured values. The nearest checks against measurements follow, for r²SCAN+rVV10. The steepest slope of a uniform reversal's energy against its polarisation, in stress-free cells, against alloy films' coercive fields: 4.0 times as large on 9 values (mark 50%). This missed our marks. In clamped AlScN it's 6 times. Films switch by nuclei and moving walls. That slope's relative changes, against those of coercive fields: the changes are 39% off; 12 of 14 go the right way. This met our marks."], "members": [{"member": "n = 0 (Al48N48)", "r²SCAN+rVV10": 226.2, "r²SCAN": 234.8, "PBEsol": 194.5, "LDA": 194.1, "HSE06": 223.6, "RPA@r²SCAN": 243.0}, {"member": "n = 4 (Al44La4N48)", "r²SCAN+rVV10": 282.1, "r²SCAN": 290.1, "PBEsol": 234.0, "LDA": 236.4, "HSE06": 275.9}, {"member": "n = 8 (Al40La8N48)", "r²SCAN+rVV10": 269.3, "r²SCAN": 273.8, "PBEsol": 226.2, "LDA": 230.0, "HSE06": 264.1}, {"member": "n = 12 (Al36La12N48)", "note": "No value, as the wurtzite phase had 1 of its 24 columns turn over."}], "agreement": {"margin": 2.0, "all methods": {"on_each_member's_sign": {"agree": 3, "disagree": 0}, "on_each_pair's_order": {"agree": 3, "disagree": 0}}, "r²SCAN against r²SCAN+rVV10": {"on_each_member's_sign": {"agree": 3, "disagree": 0}, "on_each_pair's_order": {"agree": 3, "disagree": 0}, "mean_difference": 7.03, "mean_absolute_difference_as_percent_of_the_mean_size": 2.7, "mean_absolute_difference_in_changes_between_members_as_percent_of_their_mean_size": 7.3}, "PBEsol against r²SCAN+rVV10": {"on_each_member's_sign": {"agree": 3, "disagree": 0}, "on_each_pair's_order": {"agree": 3, "disagree": 0}, "mean_difference": -41.0, "mean_absolute_difference_as_percent_of_the_mean_size": 15.8, "mean_absolute_difference_in_changes_between_members_as_percent_of_their_mean_size": 29.3}, "LDA against r²SCAN+rVV10": {"on_each_member's_sign": {"agree": 3, "disagree": 0}, "on_each_pair's_order": {"agree": 3, "disagree": 0}, "mean_difference": -39.0, "mean_absolute_difference_as_percent_of_the_mean_size": 15.1, "mean_absolute_difference_in_changes_between_members_as_percent_of_their_mean_size": 24.3}, "HSE06 against r²SCAN+rVV10": {"on_each_member's_sign": {"agree": 3, "disagree": 0}, "on_each_pair's_order": {"agree": 3, "disagree": 0}, "mean_difference": -4.67, "mean_absolute_difference_as_percent_of_the_mean_size": 1.8, "mean_absolute_difference_in_changes_between_members_as_percent_of_their_mean_size": 6.4}}}, {"quantity": "the barrier on the lowest free path found, in meV per formula unit", "methods_and_checks": ["DFT, from structures that the learned potential PET-MAD proposed. Each semilocal functional has its own relaxations, and any other method is a single point on those of r²SCAN+rVV10. A barrier is its top over the starting state, so it leaves out the larger climb from any lower structure on the way. On a free path the rows of atoms needn't reverse in step, so its barrier depends on the cell's size. The main method is r²SCAN+rVV10. The other methods have only the saddle that is highest in the main one. Barriers have no measured values. The nearest checks against measurements follow, for r²SCAN+rVV10. The steepest slope of a uniform reversal's energy against its polarisation, in stress-free cells, against alloy films' coercive fields: 4.0 times as large on 9 values (mark 50%). This missed our marks. In clamped AlScN it's 6 times. Films switch by nuclei and moving walls. That slope's relative changes, against those of coercive fields: the changes are 39% off; 12 of 14 go the right way. This met our marks."], "members": [{"member": "n = 0 (Al48N48)", "r²SCAN+rVV10": 95.0, "r²SCAN": 91.4, "PBEsol": 92.5, "LDA": 96.0, "HSE06": 92.0}, {"member": "n = 4 (Al44La4N48)", "r²SCAN+rVV10": 56.4, "r²SCAN": 53.6, "PBEsol": 55.3, "LDA": 57.3, "HSE06": 53.5}, {"member": "n = 8 (Al40La8N48)", "r²SCAN+rVV10": 35.9, "r²SCAN": 29.4, "PBEsol": 40.0, "LDA": 43.7, "HSE06": 28.8}, {"member": "n = 12 (Al36La12N48)", "note": "No value, as the wurtzite phase had 1 of its 24 columns turn over."}], "agreement": {"margin": 2.0, "all methods": {"on_each_member's_sign": {"agree": 3, "disagree": 0}, "on_each_pair's_order": {"agree": 3, "disagree": 0}}, "r²SCAN against r²SCAN+rVV10": {"on_each_member's_sign": {"agree": 3, "disagree": 0}, "on_each_pair's_order": {"agree": 3, "disagree": 0}, "mean_difference": -4.3, "mean_absolute_difference_as_percent_of_the_mean_size": 6.9, "mean_absolute_difference_in_changes_between_members_as_percent_of_their_mean_size": 6.3}, "PBEsol against r²SCAN+rVV10": {"on_each_member's_sign": {"agree": 3, "disagree": 0}, "on_each_pair's_order": {"agree": 3, "disagree": 0}, "mean_difference": 0.167, "mean_absolute_difference_as_percent_of_the_mean_size": 4.1, "mean_absolute_difference_in_changes_between_members_as_percent_of_their_mean_size": 11.2}, "LDA against r²SCAN+rVV10": {"on_each_member's_sign": {"agree": 3, "disagree": 0}, "on_each_pair's_order": {"agree": 3, "disagree": 0}, "mean_difference": 3.23, "mean_absolute_difference_as_percent_of_the_mean_size": 5.2, "mean_absolute_difference_in_changes_between_members_as_percent_of_their_mean_size": 11.7}, "HSE06 against r²SCAN+rVV10": {"on_each_member's_sign": {"agree": 3, "disagree": 0}, "on_each_pair's_order": {"agree": 3, "disagree": 0}, "mean_difference": -4.33, "mean_absolute_difference_as_percent_of_the_mean_size": 6.9, "mean_absolute_difference_in_changes_between_members_as_percent_of_their_mean_size": 7.1}}}, {"quantity": "the polarisation that reverses by the layered hexagonal structure, in μC/cm²", "methods_and_checks": ["DFT, from structures that the learned potential PET-MAD proposed. Each semilocal functional has its own relaxations, and any other method is a single point on those of r²SCAN+rVV10. The nearest checks against measurements follow, for r²SCAN+rVV10. The polarisation, against the remanent one of AlScN, AlBN, AlYN, AlGdN, GaScN and ZnMgO films: 7% off on 15 values (mark 10%); the changes are 37% off; 6 of 6 go the right way. This met our marks."], "members": [{"member": "n = 0 (Al48N48)", "r²SCAN+rVV10": 135.0, "r²SCAN": 134.7, "PBEsol": 133.8, "LDA": 136.0}, {"member": "n = 4 (Al44La4N48)", "r²SCAN+rVV10": 127.7, "r²SCAN": 127.4, "PBEsol": 126.5, "LDA": 128.5}, {"member": "n = 8 (Al40La8N48)", "r²SCAN+rVV10": 120.2, "r²SCAN": 119.9, "PBEsol": 119.0, "LDA": 120.9}, {"member": "n = 12 (Al36La12N48)", "note": "No value, as the wurtzite phase had 1 of its 24 columns turn over."}], "agreement": {"margin": 0.3, "all methods": {"on_each_member's_sign": {"agree": 3, "disagree": 0}, "on_each_pair's_order": {"agree": 3, "disagree": 0}}, "r²SCAN against r²SCAN+rVV10": {"on_each_member's_sign": {"agree": 3, "disagree": 0}, "on_each_pair's_order": {"agree": 3, "disagree": 0}, "mean_difference": -0.3, "mean_absolute_difference_as_percent_of_the_mean_size": 0.2, "mean_absolute_difference_in_changes_between_members_as_percent_of_their_mean_size": 0.0}, "PBEsol against r²SCAN+rVV10": {"on_each_member's_sign": {"agree": 3, "disagree": 0}, "on_each_pair's_order": {"agree": 3, "disagree": 0}, "mean_difference": -1.2, "mean_absolute_difference_as_percent_of_the_mean_size": 0.9, "mean_absolute_difference_in_changes_between_members_as_percent_of_their_mean_size": 0.0}, "LDA against r²SCAN+rVV10": {"on_each_member's_sign": {"agree": 3, "disagree": 0}, "on_each_pair's_order": {"agree": 3, "disagree": 0}, "mean_difference": 0.833, "mean_absolute_difference_as_percent_of_the_mean_size": 0.7, "mean_absolute_difference_in_changes_between_members_as_percent_of_their_mean_size": 2.0}}}]}